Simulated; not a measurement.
{"material": "I4/mmm TiH₂(112) on Pnma GeSe(100)", "family": "metals on semiconductors and insulators", "design": {"substrate": "GeSe", "film": "TiH2", "fit": 1}, "method": "One abrupt interface between two stoichiometric slabs in vacuum, at 0 K, with the film strained to the substrate. Indices are on the axes of each space group's standard setting. Each crystal was relaxed beforehand in r²SCAN+rVV10 in VASP. The learned potential PET-MAD ranked its faces and endings, and with D3 chose the arrangement, and but for magnetic metals and some other magnets set the film's thinning and inner displacements and each slab's far face, which DFT holds as they are. r²SCAN+rVV10 in our DFT code (PAW, 480 eV, dipole correction) relaxed up to 6 Å on each side of the interface, and the same atoms of each slab alone, for up to three pairs of endings. The values are those of the pair with the highest work of separation less the cost of its two cuts, which is the potential's less what the bare slabs gain in DFT. Band edges are those of the unstrained bulk crystals in HSE06, plus any spin–orbit shift from r²SCAN in VASP, lined up by the atoms' potentials in each slab's middle, and followed to the interface along any field there.", "check_against_measurements": {"summary": "The barriers were compared with published measurements on 249 pairs, whatever face was measured and with a pair's two barriers related by its measured gap, and were 0.45 eV off for electrons and 0.53 for holes (root mean square), with the largest misses on wide gaps. Their differences between two substrates under one metal beat predicting none, though for electrons only narrowly without the gaps of over 5 eV, but those between two metals on one substrate didn't: they were 0.44 eV off against 0.38, though 70% of those measured at 0.2 eV or more had the right sign. The works were compared with those of 62 pairs, mostly from liquid drops on ceramics or glass and then raised by 28% (the median by which the solid metals' calculated surface energies exceed their liquids' measured surface tensions), and were 0.76 J/m² too high on average, most of all on nitrides, SiC and diamond, and their differences were worse than predicting none (1.04 against 0.54 J/m²). The dipole is unchecked. Where two metals' barriers were calculated to differ by 0.65 eV or more, the measured difference was typically a third of that, so a ranking of metals is the calculation's, and may not hold in real contacts. The 25 electron barriers that were calculated at 0.6 eV or less, with 1.5 eV or more for holes, were 0.5 eV too low on average. About a fifth of the library was added after this comparison: most of its magnets, ordered alloys and semimetals, every crystal of over 24 atoms, and those with Pr, Nd or a noble gas. Eleven electron barriers with those metals, seven of them Cr's, were then 0.77 eV off, or 0.43 without Cr on BN, which was 2.2 eV too low. Three more were stopped unfinished.", "properties": {"electron barrier": {"bar": "missed, with an error in a change of substrate of 0.63 eV, against a bar of 0.40 and 1.31 for predicting no change", "least_change_taken_as_resolved": "0.65 eV"}, "hole barrier": {"bar": "missed, with an error in a change of substrate of 0.80 eV, against a bar of 0.40 and 1.71 for predicting no change", "least_change_taken_as_resolved": "0.8 eV"}}, "failed": {"a barrier's change between two metals on one substrate": "an error of 0.44 eV, against a bar of 0.40 and 0.38 for predicting no change", "work of separation": "an error in a change of 1.04 J/m², against a bar of 0.45 and 0.54 for predicting no change"}}, "known_limit": "Against measurements of liquid metals on crystals with a gap, this method's works of separation did worse than predicting no change. They are those of ideal, clean faces, and can be many times the measured ones, above all on diamond, SiC and nitrides.", "warnings": ["Nothing tests how far the two crystals would react in time, or whether this interface could be grown. Other faces, endings or oxygen contents can give very different values."], "caution": "Some of these results are doubtful; see the notes after them.", "substrate": {"formula": "GeSe", "space_group": "Pnma", "lattice_lengths_A": [10.904, 3.785, 4.571], "face": "(100)", "cells_in_the_ending": 1, "outer_planes_before_relaxing": "GeSe, GeSe at 2.6 Å", "on_the_relaxed_bare_face": "each element's outermost atom lies at a depth of 0.0 Å for Ge and 0.2 Å for Se", "hse06_gap_eV": 1.33, "r2scan_rvv10_gap_without_spin_orbit_coupling_eV": 1.04, "spin_orbit_coupling_included": true, "bare_ionisation_energy_eV": 4.96, "bare_electron_affinity_eV": 3.63}, "film": {"formula": "TiH2", "space_group": "I4/mmm", "lattice_lengths_A": [3.194, 3.194, 4.168], "face": "(112)", "cells_in_the_ending": 1, "outer_planes_before_relaxing": "TiH₂, TiH₂ at 1.5 Å", "on_the_relaxed_bare_face": "each element's outermost atom lies at a depth of 0.0 Å for H and 0.4 Å for Ti", "note": "The lattice lengths are the unstrained crystal's, and the bare levels the strained film's.", "bare_work_function_eV": 3.33}, "fit": "5 cells of TiH₂(112) on 4 of GeSe(100), with [1-10] along [001], in 69.2 Å² and 185 atoms; the film is strained by +1.2% and −1.5% in the plane and −0.5% along its normal", "values": {"electron_barrier_eV": 0.18, "hole_barrier_eV": 1.16, "work_of_separation_J_per_m2": 1.07, "shortest_distance_across_A": 2.13, "interface_dipole_eV": -0.48}, "standard_errors": {"electron_barrier_eV": 0.2, "hole_barrier_eV": 0.2, "interface_dipole_eV": 0.2}, "definitions": {"electron_barrier_eV": "The substrate's conduction edge less the Fermi level.", "hole_barrier_eV": "The Fermi level less the substrate's valence edge.", "work_of_separation_J_per_m2": "The energy to part the interface into two relaxed slabs, with the film still strained.", "shortest_distance_across_A": "The shortest distance between an atom of the substrate and one of the film.", "interface_dipole_eV": "How far joining raises the film's levels against the substrate's, from where a common vacuum level puts them.", "standard_errors": "Rough allowances for tied endings, a field in a slab, charge in r²SCAN's bands or a semimetal's gap on the k-mesh. They aren't statistical, and leave out the method's own error."}, "search": ["the learned potential PET-MAD, with D3's dispersion, relaxed 32 placings, and has a work of separation of 1.07 J/m² for this one", "GeSe ends, before relaxing and in one cell of its face, in GeSe, GeSe at 2.6 Å", "TiH₂ ends, before relaxing and in one cell of its face, in TiH₂, TiH₂ at 1.5 Å"], "other_endings": [], "bonding": "shortest distance across 2.13 Å (H–Ge, the film's atom first); contacts within 1.17 times their covalent radii and 0.7 Å of both atoms' shortest: Ti–Ge 7.2 per nm² at 2.58–2.71 Å, Ti–Se 7.2 per nm² at 2.67–2.91 Å", "structure": {"cell_A": [[0.0, 4.571, 0.0], [-15.142, 0.0, 0.0], [0.0, 0.0, 50.4]], "symbols": "Ge Se Se Ge Ge Se Se Ge Ge Se Se Ge Ge Se Se Ge Ge Se Se Ge Ge Se Se Ge Ge Se Se Ge Ge Se Se Ge Ge Se Se Ge Ge Se Se Ge Ge Se Se Ge Ge Se Se Ge Ge Se Se Ge Ge Se Se Ge Ge Se Se Ge Ge Se Se Ge Ge Se Se Ge Ge Se Se Ge Ge Se Se Ge Ge Se Se Ge Ti H H Ti H H Ti H H Ti H H Ti H H Ti H H Ti H H Ti H H Ti H H Ti H H Ti H H Ti H H Ti H H Ti H H Ti H H Ti H H Ti H H Ti H H Ti H H Ti H H Ti H H Ti H H Ti H H Ti H H Ti H H Ti H H Ti H H Ti H H Ti H H Ti H H Ti H H Ti H H Ti H H Ti H H Ti H H", "substrate_atoms": 80, "positions_from_the_learned_potential_A": [[-8.52, 2.82, 7.21], [-10.41, 4.54, 7.42], [-8.52, 2.26, 9.69], [-10.41, 0.55, 9.9], [-8.52, 4.04, 12.73], [-10.41, 2.34, 13.0], [-8.52, 0.05, 15.22], [-10.41, 1.75, 15.49], [-8.52, 2.82, 18.18], [-10.41, 4.52, 18.45], [-8.52, 2.23, 20.68], [-10.41, 0.53, 20.94], [-8.52, 4.04, 23.63], [-10.41, 2.34, 23.9], [-8.52, 0.05, 26.13], [-10.41, 1.75, 26.4], [-8.47, 3.06, 28.88], [-10.46, 4.56, 29.31], [-8.58, 2.29, 31.56], [-10.27, 0.43, 31.77], [-4.74, 2.82, 7.21], [-6.63, 4.54, 7.42], [-4.73, 2.26, 9.69], [-6.63, 0.55, 9.9], [-4.73, 4.04, 12.73], [-6.62, 2.34, 13.0], [-4.73, 0.05, 15.22], [-6.62, 1.75, 15.49], [-4.73, 2.82, 18.18], [-6.62, 4.52, 18.45], [-4.73, 2.23, 20.68], [-6.62, 0.53, 20.94], [-4.73, 4.04, 23.63], [-6.62, 2.34, 23.9], [-4.73, 0.05, 26.13], [-6.62, 1.75, 26.4], [-4.69, 3.2, 28.93], [-6.65, 0.23, 29.35], [-4.9, 2.64, 31.67], [-6.57, 0.75, 31.87], [-0.95, 2.82, 7.21], [-2.84, 4.54, 7.42], [-0.95, 2.26, 9.69], [-2.84, 0.55, 9.9], [-0.95, 4.04, 12.73], [-2.84, 2.34, 13.0], [-0.95, 0.05, 15.22], [-2.84, 1.75, 15.49], [-0.95, 2.82, 18.18], [-2.84, 4.52, 18.45], [-0.95, 2.23, 20.68], [-2.84, 0.53, 20.94], [-0.95, 4.04, 23.63], [-2.84, 2.34, 23.9], [-0.95, 0.05, 26.13], [-2.84, 1.75, 26.4], [-1.1, 3.11, 28.85], [-2.84, 0.18, 29.41], [-0.83, 2.34, 31.6], [-2.9, 1.08, 32.6], [-12.31, 2.82, 7.21], [-14.2, 4.54, 7.42], [-12.3, 2.26, 9.69], [-14.2, 0.55, 9.9], [-12.3, 4.04, 12.73], [-14.2, 2.34, 13.0], [-12.3, 0.05, 15.22], [-14.2, 1.75, 15.49], [-12.3, 2.82, 18.18], [-14.2, 4.52, 18.45], [-12.3, 2.23, 20.68], [-14.2, 0.53, 20.94], [-12.3, 4.04, 23.63], [-14.2, 2.34, 23.9], [-12.3, 0.05, 26.13], [-14.2, 1.75, 26.4], [-12.35, 2.84, 29.06], [-14.17, 0.02, 29.34], [-12.27, 2.03, 31.72], [-14.33, 0.47, 31.8], [-6.36, 3.4, 42.76], [-7.87, 4.5, 43.19], [-7.87, 2.29, 43.19], [-7.87, 1.11, 41.62], [-6.35, 2.19, 41.47], [-6.35, 0.03, 41.47], [-6.31, 3.4, 40.01], [-7.83, 4.56, 40.04], [-7.83, 2.23, 40.04], [-7.74, 1.11, 38.52], [-6.23, 2.26, 38.52], [-6.23, 4.54, 38.52], [-6.18, 3.41, 36.99], [-7.69, 4.56, 36.98], [-7.69, 2.26, 36.99], [-7.67, 1.16, 35.44], [-6.17, 2.3, 35.46], [-6.17, 4.57, 35.48], [-6.18, 3.52, 33.92], [-7.75, 0.02, 33.91], [-7.66, 2.34, 34.0], [-9.39, 3.4, 42.76], [-10.9, 4.5, 43.19], [-10.9, 2.29, 43.19], [-10.89, 1.11, 41.62], [-9.38, 2.19, 41.47], [-9.38, 0.03, 41.47], [-9.34, 3.4, 40.01], [-10.85, 4.56, 40.04], [-10.85, 2.23, 40.04], [-10.77, 1.11, 38.52], [-9.25, 2.26, 38.52], [-9.25, 4.54, 38.52], [-9.19, 3.4, 37.0], [-10.72, 4.53, 37.01], [-10.71, 2.25, 37.0], [-10.68, 1.09, 35.48], [-9.2, 2.29, 35.45], [-9.17, 4.54, 35.47], [-9.23, 3.42, 33.92], [-10.77, 4.49, 34.04], [-10.67, 2.2, 33.94], [-12.41, 3.4, 42.76], [-13.93, 4.5, 43.19], [-13.93, 2.29, 43.19], [-13.92, 1.11, 41.62], [-12.41, 2.19, 41.47], [-12.41, 0.03, 41.47], [-12.37, 3.4, 40.01], [-13.88, 4.56, 40.04], [-13.88, 2.23, 40.04], [-13.8, 1.11, 38.52], [-12.28, 2.26, 38.52], [-12.28, 4.54, 38.52], [-12.23, 3.39, 37.03], [-13.75, 4.53, 37.01], [-13.76, 2.25, 37.01], [-13.74, 1.1, 35.49], [-12.21, 2.21, 35.54], [-12.21, 4.53, 35.54], [-12.2, 3.29, 34.08], [-13.63, 4.49, 34.04], [-13.75, 2.22, 33.97], [-0.3, 3.4, 42.76], [-1.82, 4.5, 43.19], [-1.81, 2.29, 43.19], [-1.81, 1.11, 41.62], [-0.29, 2.19, 41.47], [-0.29, 0.03, 41.47], [-0.26, 3.4, 40.01], [-1.77, 4.56, 40.04], [-1.77, 2.23, 40.04], [-1.68, 1.11, 38.52], [-0.17, 2.26, 38.52], [-0.17, 4.54, 38.52], [-0.13, 3.4, 37.0], [-1.64, 4.55, 36.99], [-1.64, 2.25, 36.99], [-1.63, 1.13, 35.45], [-0.09, 2.27, 35.47], [-0.12, 4.54, 35.49], [-0.04, 3.44, 33.94], [-1.58, 0.0, 33.89], [-1.58, 2.41, 34.13], [-3.33, 3.4, 42.76], [-4.84, 4.5, 43.19], [-4.84, 2.29, 43.19], [-4.84, 1.11, 41.62], [-3.32, 2.19, 41.47], [-3.32, 0.03, 41.47], [-3.29, 3.4, 40.01], [-4.8, 4.56, 40.04], [-4.8, 2.23, 40.04], [-4.71, 1.11, 38.52], [-3.2, 2.26, 38.52], [-3.2, 4.54, 38.52], [-3.15, 3.4, 36.99], [-4.66, 4.54, 37.0], [-4.67, 2.26, 37.0], [-4.64, 1.13, 35.48], [-3.14, 2.29, 35.48], [-3.13, 4.5, 35.44], [-3.17, 3.37, 33.82], [-4.64, 0.04, 33.91], [-4.7, 2.38, 34.16]], "relaxed_positions_A": [[-8.52, 2.82, 7.21], [-10.41, 4.54, 7.42], [-8.52, 2.26, 9.69], [-10.41, 0.55, 9.9], [-8.52, 4.04, 12.73], [-10.41, 2.34, 13.0], [-8.52, 0.05, 15.22], [-10.41, 1.75, 15.49], [-8.52, 2.82, 18.18], [-10.41, 4.52, 18.45], [-8.52, 2.23, 20.68], [-10.41, 0.53, 20.94], [-8.52, 4.04, 23.63], [-10.41, 2.34, 23.9], [-8.52, 0.05, 26.13], [-10.41, 1.75, 26.4], [-8.42, 2.99, 28.99], [-10.45, 4.47, 29.34], [-8.58, 2.27, 31.54], [-10.26, 0.34, 31.79], [-4.74, 2.82, 7.21], [-6.63, 4.54, 7.42], [-4.73, 2.26, 9.69], [-6.63, 0.55, 9.9], [-4.73, 4.04, 12.73], [-6.62, 2.34, 13.0], [-4.73, 0.05, 15.22], [-6.62, 1.75, 15.49], [-4.73, 2.82, 18.18], [-6.62, 4.52, 18.45], [-4.73, 2.23, 20.68], [-6.62, 0.53, 20.94], [-4.73, 4.04, 23.63], [-6.62, 2.34, 23.9], [-4.73, 0.05, 26.13], [-6.62, 1.75, 26.4], [-4.67, 3.17, 29.02], [-6.63, 0.21, 29.37], [-4.89, 2.61, 31.65], [-6.58, 0.73, 31.91], [-0.95, 2.82, 7.21], [-2.84, 4.54, 7.42], [-0.95, 2.26, 9.69], [-2.84, 0.55, 9.9], [-0.95, 4.04, 12.73], [-2.84, 2.34, 13.0], [-0.95, 0.05, 15.22], [-2.84, 1.75, 15.49], [-0.95, 2.82, 18.18], [-2.84, 4.52, 18.45], [-0.95, 2.23, 20.68], [-2.84, 0.53, 20.94], [-0.95, 4.04, 23.63], [-2.84, 2.34, 23.9], [-0.95, 0.05, 26.13], [-2.84, 1.75, 26.4], [-1.08, 3.02, 29.02], [-2.83, 0.17, 29.4], [-0.88, 2.34, 31.6], [-2.94, 1.08, 32.65], [-12.31, 2.82, 7.21], [-14.2, 4.54, 7.42], [-12.3, 2.26, 9.69], [-14.2, 0.55, 9.9], [-12.3, 4.04, 12.73], [-14.2, 2.34, 13.0], [-12.3, 0.05, 15.22], [-14.2, 1.75, 15.49], [-12.3, 2.82, 18.18], [-14.2, 4.52, 18.45], [-12.3, 2.23, 20.68], [-14.2, 0.53, 20.94], [-12.3, 4.04, 23.63], [-14.2, 2.34, 23.9], [-12.3, 0.05, 26.13], [-14.2, 1.75, 26.4], [-12.35, 2.73, 29.13], [-14.17, -0.06, 29.37], [-12.26, 1.96, 31.71], [-14.35, 0.45, 31.84], [-6.35, 3.41, 42.79], [-7.87, 4.51, 43.21], [-7.86, 2.31, 43.21], [-7.86, 1.12, 41.65], [-6.34, 2.2, 41.49], [-6.34, 0.04, 41.49], [-6.31, 3.41, 40.04], [-7.82, 4.58, 40.07], [-7.82, 2.24, 40.07], [-7.73, 1.13, 38.54], [-6.22, 2.27, 38.54], [-6.22, 4.55, 38.54], [-6.19, 3.42, 37.02], [-7.7, 4.58, 36.99], [-7.7, 2.26, 37.0], [-7.68, 1.16, 35.41], [-6.17, 2.3, 35.46], [-6.18, 4.57, 35.47], [-6.22, 3.52, 33.92], [-7.76, 0.03, 33.89], [-7.69, 2.36, 33.98], [-9.38, 3.41, 42.79], [-10.9, 4.51, 43.21], [-10.89, 2.31, 43.21], [-10.89, 1.12, 41.65], [-9.37, 2.2, 41.49], [-9.37, 0.04, 41.49], [-9.34, 3.41, 40.04], [-10.85, 4.58, 40.07], [-10.85, 2.24, 40.07], [-10.76, 1.13, 38.54], [-9.25, 2.27, 38.54], [-9.25, 4.55, 38.54], [-9.2, 3.42, 37.02], [-10.72, 4.56, 37.01], [-10.71, 2.25, 37.01], [-10.68, 1.11, 35.44], [-9.2, 2.29, 35.44], [-9.18, 4.55, 35.44], [-9.26, 3.45, 33.83], [-10.77, 4.5, 34.03], [-10.67, 2.21, 33.91], [-12.41, 3.41, 42.79], [-13.92, 4.51, 43.21], [-13.92, 2.31, 43.21], [-13.92, 1.12, 41.65], [-12.4, 2.2, 41.49], [-12.4, 0.04, 41.49], [-12.37, 3.41, 40.04], [-13.88, 4.58, 40.07], [-13.88, 2.24, 40.07], [-13.79, 1.13, 38.54], [-12.28, 2.27, 38.54], [-12.28, 4.55, 38.54], [-12.22, 3.4, 37.05], [-13.75, 4.55, 37.01], [-13.76, 2.25, 37.01], [-13.75, 1.11, 35.45], [-12.21, 2.22, 35.52], [-12.21, 4.53, 35.51], [-12.2, 3.29, 34.03], [-13.62, 4.51, 34.0], [-13.74, 2.23, 33.93], [-0.29, 3.41, 42.79], [-1.81, 4.51, 43.21], [-1.81, 2.31, 43.21], [-1.8, 1.12, 41.65], [-0.29, 2.2, 41.49], [-0.29, 0.04, 41.49], [-0.25, 3.41, 40.04], [-1.76, 4.58, 40.07], [-1.76, 2.24, 40.07], [-1.68, 1.13, 38.54], [-0.16, 2.27, 38.54], [-0.16, 4.55, 38.54], [-0.12, 3.41, 37.03], [-1.64, 4.56, 36.99], [-1.64, 2.26, 36.99], [-1.62, 1.13, 35.43], [-0.1, 2.28, 35.46], [-0.12, 4.54, 35.45], [0.01, 3.46, 33.88], [-1.58, -0.02, 33.87], [-1.58, 2.41, 34.1], [-3.32, 3.41, 42.79], [-4.84, 4.51, 43.21], [-4.84, 2.31, 43.21], [-4.83, 1.12, 41.65], [-3.32, 2.2, 41.49], [-3.32, 0.04, 41.49], [-3.28, 3.41, 40.04], [-4.79, 4.58, 40.07], [-4.79, 2.24, 40.07], [-4.71, 1.13, 38.54], [-3.19, 2.27, 38.54], [-3.19, 4.55, 38.54], [-3.14, 3.41, 37.01], [-4.67, 4.56, 37.0], [-4.67, 2.26, 37.0], [-4.64, 1.13, 35.43], [-3.13, 2.28, 35.49], [-3.13, 4.52, 35.46], [-3.18, 3.39, 33.88], [-4.66, 0.03, 33.87], [-4.72, 2.38, 34.12]], "largest_force_eV_per_A": 0.063}, "notes_on_the_results": {"warnings": ["The Fermi level has reached r²SCAN's own conduction band, whose carriers hold it back, so the barriers are less sure. The edges are read just behind the relaxed atoms.", "The calculated cell of GeSe differs in shape from its measured one by over 5%, so the fit and the strains may not be the real crystal's."]}, "run_times": ["structure search with the learned potential PET-MAD and D3 (185 atoms): 374 s on 16 vCPUs (AMD EPYC).", "r²SCAN+rVV10 potentials and edges of a bulk crystal in our DFT code (8 atoms): 7 s on 16 vCPUs (AMD EPYC).", "HSE06 band edges of a bulk crystal in our DFT code (8 atoms): 10 s on 16 vCPUs (AMD EPYC).", "r²SCAN+rVV10 relaxation of a slab in our DFT code, 3 runs (80 to 185 atoms): 93 to 681 s each on 16 vCPUs (Intel Xeon).", "r²SCAN+rVV10 single point of a slab in our DFT code, 3 runs (80 to 185 atoms): 44 to 448 s each on 16 vCPUs (Intel Xeon)."]}